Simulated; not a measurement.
{"formula": "Nb2Fe3Zn", "space_group": "R-3m", "property": "Bader charges", "method": {"name": "r²SCAN, with Bader's analysis of the density", "program": "our DFT code", "known_error": "In our tests on over 100 crystals, our DFT code's and VASP's mean charges of an element differed by 0.01 e in the median, and by about 0.3 e at most, in perchlorates, where our DFT code's match a calculation with all the electrons."}, "notes": ["A Bader charge is not an oxidation state: in a salt it's usually smaller, and in an alloy it also counts how the atoms share the space.", "Our own script averages the atoms' charges, and gives any maximum of the density on a bond between two like atoms of a non-metal or metalloid to those atoms.", "Electrons between the atoms, as in an electride, count as an atom's unless the density has a maximum there.", "The remaining notes are on the crystal's structure and ground state.", "r²SCAN puts the magnetic metals Cr, Fe and Co too low in energy beside many of their compounds, so one that has been made can seem unstable, most of all where that element is among its competing phases.", "r²SCAN can give a metal moments that are too large, or that the real one lacks, and can choose the wrong order."], "values": {"mean_charges_e": {"Nb": 0.78, "Fe": -0.39, "Zn": -0.4}, "mean_basin_volumes_Å3": {"Nb": 15.4, "Fe": 13.1, "Zn": 12.8}}, "structure": {"cell": {"a": 4.851, "c": 12.181}, "sites": [["Nb", "6c", 0, 0, 0.3747], ["Fe", "9d", 0.5, 0, 0.5], ["Zn", "3a", 0, 0, 0]], "relaxed_in": "r²SCAN", "starting_structure": "a calculated one from the Alexandria database"}, "ground_state": {"method": "r²SCAN", "program": "our DFT code", "energy_above_hull_meV_per_atom": 31, "magnetic_order": "antiferromagnetic"}, "run_times": {"this_property": ["Our DFT code, r²SCAN single point with Bader charges (12 atoms, 500 k-points, spin-polarised): 21 s on 16 vCPUs (Intel Xeon)."]}}